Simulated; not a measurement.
{"formula": "ZrTaPd4", "space_group": "Cmmm", "property": "orbital make-up of the electronic states", "method": {"name": "r²SCAN, with Löwdin's projections of the states", "program": "our DFT code", "known_error": "In our tests on 61 crystals, our DFT code and VASP agreed within 0.05 eV on a centre and 1 point on a share nine times in ten, but another choice of orbitals often changes a share by 10 to 60% of itself, and typically moves a centre by 0.1 eV, or by 0.3 for an early metal's d and 0.7 for a metal's p."}, "notes": ["Our DFT code projects the states on free atoms' orbitals, made orthogonal by Löwdin's method, and our own script averages over energy, so counts and shares are approximate.", "A shell's centre is the mean energy of the middle 80% of its filled states, over all its element's atoms, and its marks are the means around their 10% and 90% points. Its count includes its share of the bonds, so a formally empty shell has one too.", "Energies are from the Fermi level, and states are counted down to −12 eV, or −17 for Zr 4d and Ta 5d. A shell may have gaps between its marks, so its centre is a mean and needn't be a level. Weight in a distant band can pull a mark far out, and the centre too.", "Densities of states are of both spins, and are converged to about 5%, except beside narrow peaks and in dips. Those at the Fermi level are averaged over about 0.1 eV, so beside a steep edge they take in its tail.", "The rest of the states lies in shells that aren't named, such as most elements' outer s, or in no orbital, as between the atoms. Most metals' empty p shells aren't projected on, so their neighbours' counts and shares take in part of that weight.", "These states are calculated without spin–orbit coupling, which would split Ta 5d."], "values": {"filled_shells": {"Zr 4d": {"electrons_per_atom": 2.9, "centre_eV": -2.81, "lower_mark_eV": -5.1, "upper_mark_eV": -0.5}, "Ta 5d": {"electrons_per_atom": 3.7, "centre_eV": -2.72, "lower_mark_eV": -5.0, "upper_mark_eV": -0.5}, "Pd 4d": {"electrons_per_atom": 9.2, "centre_eV": -3.4, "lower_mark_eV": -5.0, "upper_mark_eV": -1.7}}, "states_at_the_fermi_level_per_eV_per_atom": 0.33, "mean_states_per_eV_per_atom_in_ranges_from_the_fermi_level": {"−1.5 to 0 eV": 0.66, "−0.3 to 0 eV": 0.4, "0 to 0.3 eV": 0.34, "0 to 1.5 eV": 0.49}, "shares_at_the_fermi_level_percent": {"Ta 5d": 34, "Pd 4d": 19, "Zr 4d": 16, "the rest": 31}, "states_at_the_fermi_level_per_eV_per_atom_of_its_element": {"Zr 4d": 0.31, "Ta 5d": 0.67, "Pd 4d": 0.091}}, "structure": {"cell": {"a": 4.806, "b": 8.547, "c": 4.8}, "sites": [["Zr", "2a", 0, 0, 0], ["Ta", "2c", 0.5, 0, 0.5], ["Pd", "4i", 0, 0.3399, 0], ["Pd", "4j", 0, 0.1644, 0.5]], "relaxed_in": "r²SCAN", "starting_structure": "a calculated one from the Alexandria database"}, "ground_state": {"method": "r²SCAN", "program": "our DFT code", "energy_above_hull_meV_per_atom": 63, "magnetic_order": "none"}, "notes_on_the_results": {"notes": ["Within 1.5 eV of the Fermi level the density of states, per eV and atom and averaged over about 0.1 eV, is highest (1.03) at the lower end of that range. Within 1.5 eV of the Fermi level it is lowest (0.33) at +0.05 eV.", "The remaining notes are on the crystal's structure and ground state.", "The crystal's relaxation began in space group C2/m with 6 atoms in the primitive cell, and ended within 0.03 Å of the higher symmetry of space group Cmmm."]}, "run_times": {"this_property": ["Our DFT code, r²SCAN single point with density of states (6 atoms, 648 k-points, 3,584-point k-mesh for the density of states): 23 s on 16 vCPUs (AMD EPYC)."]}}